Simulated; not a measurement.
{"formula": "LaRuAs2", "space_group": "I4/mmm", "property": "plasma frequency and Fermi velocity", "method": {"name": "r²SCAN", "program": "The DFT code and BoltzTraP2 26.3.1", "known_error": "In our tests on 28 metals, its plasma frequencies missed the measured ones by 13% in the median and were mostly too high, most of all in the magnets Fe and FeSn, at 1.7 and 2.6 times the measured."}, "notes": ["BoltzTraP2 interpolated the bands from 302 irreducible k-points. The sums over the Fermi surface are at 300 K, without spin–orbit coupling. The plasma frequency is Drude's, unscreened. All electrons are taken to have one mean free path λ, which isn't calculated. Correlations that make electrons heavier are left out."], "values": {"plasma_frequency_eV": 3.81, "rms_fermi_velocity_1e5_m_per_s": 6.07, "resistivity_times_mean_free_path_1e-16_ohm_m2": 24.7, "lowest_plasma_frequency_eV": 1.44, "highest_plasma_frequency_eV": 4.55, "resistivity_times_mean_free_path_along_best_axis_1e-16_ohm_m2": 18.0, "resistivity_times_mean_free_path_along_worst_axis_1e-16_ohm_m2": 97.6}, "structure": {"cell": {"a": 4.157, "c": 19.964}, "sites": [["La", "4e", 0, 0, 0.1125], ["Ru", "4d", 0, 0.5, 0.25], ["As", "4c", 0, 0.5, 0], ["As", "4e", 0, 0, 0.3136]], "relaxed_in": "r²SCAN", "starting_structure": "a calculated one from the Alexandria database"}, "ground_state": {"method": "r²SCAN", "program": "dft", "energy_above_hull_meV_per_atom": 76, "magnetic_order": "none"}, "notes_on_the_results": {"notes": ["The plasma frequency is 4.55 eV in the ab plane and 1.44 along c, with a root mean square of 3.81. On their own k-mesh, these sums have 0.33 states per eV and atom at the Fermi level.", "The resistivity times λ is 18.0 × 10⁻¹⁶ Ω m² in the ab plane and 97.6 along c, with a harmonic mean of 24.7."]}, "run_times": {"this_property": ["r²SCAN single point with band energies (8 atoms, 256 k-points, bands at 60 k-points): 18 s on 4 vCPUs (AMD EPYC).", "r²SCAN single point with band energies, 4 runs (8 atoms, 256 k-points): from 10 s (bands at 157 k-points) to 17 s (bands at 320 k-points) on 16 vCPUs (AMD EPYC), summing to 56 s.", "BoltzTraP2, band interpolation and Boltzmann transport, 3 runs (8 atoms, 6 bands): from 5 s (60 irreducible k-points) to 7 s (302 irreducible k-points) on 4 vCPUs (Intel Xeon), summing to 18 s.", "Together these used 17 vCPU-minutes."]}}